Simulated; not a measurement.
{"formula": "Eu2CdAs2", "space_group": "Cmc2_1", "property": "magnetic ordering temperature, exchange couplings and magnons", "method": {"name": "r²SCAN+U (U = 5.4 eV on Eu) linear response, with a classical Monte Carlo", "program": "The DFT code and UppASD 6.0.2"}, "notes": ["These values belong to the calculated collinear order, which may well not be the real one, and another order would have others.", "The spins are turned slightly, with all the electrons free to relax, and the energy is mapped on E = −Σ J e·e over pairs of unit vectors, so a positive J favours parallel spins.", "The model leaves out anisotropy, which can hold a collinear order against a small gain.", "The Curie–Weiss temperature is much rougher than an ordering temperature, and can have the wrong sign where couplings compete.", "A coupling's neighbours are the number of such pairs that an atom of its first site has, on average.", "An element's sites are numbered as they come in the structure.", "The remaining notes are on the crystal's structure and ground state.", "r²SCAN can make the volume of a compound of divalent Eu 5% too small."], "caution": "Some of these results are doubtful; see the notes after them.", "values": {"curie_temperature_K": null, "mean_field_temperature_K": null, "curie_weiss_temperature_K": 4.3, "model_keeps_the_order": false, "magnon_bandwidth_meV": null, "mean_spins_with_what_they_induce_μB": {"Eu1": 7.0, "Eu2": 7.0}, "chief_couplings": [{"pair": "Eu1–Eu2", "distance_Å": 3.74, "neighbours": 1, "J_meV": 2.9}, {"pair": "Eu1–Eu2", "distance_Å": 4.06, "neighbours": 1, "J_meV": 0.7}, {"pair": "Eu1–Eu2", "distance_Å": 5.56, "neighbours": 1, "J_meV": -1.35}, {"pair": "Eu1–Eu2", "distance_Å": 5.98, "neighbours": 2, "J_meV": -0.74}, {"pair": "Eu1–Eu2", "distance_Å": 6.45, "neighbours": 2, "J_meV": 0.25}, {"pair": "Eu1–Eu1", "distance_Å": 3.81, "neighbours": 2, "J_meV": 1.75}, {"pair": "Eu1–Eu1", "distance_Å": 5.81, "neighbours": 4, "J_meV": -0.61}, {"pair": "Eu2–Eu2", "distance_Å": 4.39, "neighbours": 2, "J_meV": 0.46}]}, "structure": {"cell": {"a": 4.386, "b": 16.641, "c": 7.298}, "sites": [["Eu", "4a", 0, 0.0332, 0], ["Eu", "4a", 0, 0.2008, 0.341], ["Cd", "4a", 0, 0.4016, 0.1616], ["As", "4a", 0, 0.1787, 0.7628], ["As", "4a", 0, 0.4361, 0.7906]], "relaxed_in": "r²SCAN+rVV10", "starting_structure": "a measured one from the Crystallography Open Database"}, "ground_state": {"method": "r²SCAN+rVV10", "program": "dft", "energy_above_hull_meV_per_atom": 0, "magnetic_order": "ferromagnetic"}, "notes_on_the_results": {"notes": ["Europium's couplings are weak, so they can be sensitive to the PAW data, to the U, and to the orbitals on which that acts, which here are orthogonalised pseudo-atomic ones.", "In this calculation it is an insulator, with a gap of 0.48 eV. That is judged on a k-mesh, between whose points so narrow a gap may close.", "All of one atom's couplings add up to: Eu1 +1.38, Eu2 +0.84 meV. The model fades them out between 7 and 14 Å, and each sum is of the faded ones, though the chief couplings are given whole. Couplings that aren't listed change these sums markedly.", "Cooled in UppASD, the model ends in a spiral or canted state, 2.7 meV per spin below this order. That gain is 82.9% of the cooled state's energy. In that state the Eu1–Eu1 pairs at 5.81 Å that are parallel in this order have a mean cosine of −0.90, and the Eu1–Eu2 pairs at 5.98 Å that are parallel in this order have a mean cosine of −0.89.", "In a classical Monte Carlo (UppASD) the cooled state orders at 12 K, against 29 K in mean field. Since that state isn't the collinear order that was calculated, neither of its temperatures is given as a value. Couplings from small turns may not hold so far from the calculated order, so they suggest only that turning some spins would lower it.", "The response is on a k-mesh of 144 points, with a smearing of 0.05 eV.", "The remaining notes are on the crystal's structure and ground state.", "Its volume ends 5% smaller than in the measured structure from which it began, which is beyond the usual error.", "r²SCAN puts europium's filled 4f states too high, which often closes a gap, and then makes its magnetic order unreliable. In that functional the crystal's electrons nearly fill whole bands, so the real one may well be a semiconductor.", "r²SCAN+rVV10 can choose the wrong magnetic order in a metal."]}, "run_times": {"this_property": ["r²SCAN+U single point (10 atoms, 60 k-points, spin-polarised, light settings): 29 s on 4 vCPUs (AMD EPYC).", "r²SCAN+U single point with exchange couplings (10 atoms, 144 k-points, spin-polarised): 26 min on 16 vCPUs (Intel Xeon).", "UppASD, classical Heisenberg Monte Carlo temperature scan with the model's ground state (4 spins and 356 couplings per cell, supercells of some thousands of spins): 3.3 min on 2 vCPUs (AMD EPYC).", "Together these used 7.1 vCPU-hours."]}}